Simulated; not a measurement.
{"fragment": "SiH3N(CH3)2", "formula": "SiC2H9N", "covered_by": "CO*, 9 in the cell, or 7.8 a nm²", "face": "NiSi₂(111)", "about": "Part of a network of reactions for the thermal atomic layer deposition of NiSi2 on itself. The slab was cut from the crystal at rev-vdW-DF2's lattice (a = 5.437 Å), and is 10.9 Å thick, with its lowest 50% of atoms held and Si outermost. In rev-vdW-DF2 it had the lowest surface energy of 18 endings of 9 low-index faces that aren't polar, each in its smallest cell, at chemical potentials midway between those of the film's equilibria with its two neighbouring solids. In rev-vdW-DF2's tests of this slab with Cl, CO and an adatom, a finer k-mesh than the energies' moved an energy of adsorption by up to 0.02 eV (2.5%), a wider cell (where the site was the same) by 0.009 eV (1.1%), and more held layers by 0.01 eV (1.2%), where the percentages are of those energies' mean size.", "method": "Plane-wave PAW DFT in our DFT code. rev-vdW-DF2 made the structures and vibrations, from starts that learned potentials proposed, and r²SCAN+rVV10, optB88-vdW and RPBE are single points on those structures. optB88-vdW is close kin to rev-vdW-DF2, so their agreement shows little. RPBE has no dispersion, so it binds large fragments too weakly, to the slab and to each other. A star marks what is adsorbed. Energies are electronic, with no zero-point energy unless they say so. PET-MAD ran with D3 dispersion. The slab is Ni36Si72, with its lowest 54 atoms held, in a cell of 1.15 nm² by 30 Å, with a dipole correction. Its k-mesh is 2×2 shifted for structures and 3×3 shifted for energies, which are extrapolated from a Gaussian smearing of 0.2 eV. Each energy had a search for lower electronic states. rev-vdW-DF2's also tested for a magnet, and the other methods have spin only where it found one. In a bond or a structure the slab's atoms are marked (s) and the layer's (l), and z is from the slab's highest atom under the layer alone. Atoms count as bonded within 1.22 times the sum of their covalent radii plus 0.1 Å, and hollows of different stacking aren't told apart. Wavenumbers are with the slab held still, so by the reduced mass the stretch of a bond to one of its atoms is too low, by up to about half where that atom is much the lighter. The layer is held still too, so the stretch of a heavy atom's bond to one of its light atoms can be several times too low. The layer's copies are spectators, and whatever the equation names is added to them. Every structure has that same count, which stay whole on the slab but are arranged anew, and its energy is taken against the layer alone, as its own search arranged it, which needn't be the lowest way. What is added can squeeze the spectators into the rest of a small cell, which can cost more than on a wide face at this coverage. Only a metal atom that is added, bare or in a complex, may bond to spectators, and not if one of its ligands is their like. Any other bond to one counts as another species, and so as another step. Whether such a layer would form, or last at a process's temperature, isn't tested here.", "the_layer_alone_in_rev-vdW-DF2": {"copies_by_their_bonds": {"C to 1 Si": 5, "C to 1 Ni and 1 Si": 4}}, "known_errors": ["Against 9 binding energies of H, O and small molecules on Ru, Rh and Ir, derived from measurements, the mean absolute error was 0.33 eV (29% of the mean size) in rev-vdW-DF2, 0.49 (43%) in r²SCAN+rVV10, 0.33 (29%) in optB88-vdW and 0.29 (25%) in RPBE. In rev-vdW-DF2, all of them were too strong. RPBE's error is mostly that of NH₃ and two alkanes, which it binds too weakly or not at all. In rev-vdW-DF2, 7 differences between them of over 0.2 eV (0.61 on average) were 25% off, and 100% had the right sign. So rev-vdW-DF2 missed our pass mark (0.2 eV and 25%, with differences under 50% off and 85% right in sign). Trends between faces are barely tested. No measured case had a halogen, a precursor or a large ligand, or was on Mo or a compound.", "That check is of clean faces. Among spectators only two values were checked, water's binding among O on Ru and CO's barrier to burning among O on Rh (with 0.44 of a layer, against the measured 0.5), and the mean absolute error was 0.18 eV (20% of the mean size) in rev-vdW-DF2, 0.33 (37%) in r²SCAN+rVV10, 0.18 (21%) in optB88-vdW and 0.27 (30%) in RPBE. These are too few for a pass.", "A lower arrangement may exist. A fragment that is no step's reactant has seldom had such a start.", "Of 161 random states and tops on covered faces, a search twice as long from another seed found one lower by over 0.1 eV for 29 (18%), by 1.12 eV at most, and only a higher one for 25. It found one for 1 of the 2 that had none.", "In 14 random cases with no spin in the narrower cells, VASP's r²SCAN+rVV10 gave the saddles' heights over their two ends within 0.008 eV of this program's on average (1.0% of their mean size), and 0.04 eV at worst."], "search": "The learned potential PET-MAD relaxed 112 starts, and then 96 changes to the lowest. The starts brought the free molecule down onto the layer or into a hole in it, or took its poses from the clean face, so a lower form may lie behind a barrier. Some were set aside, as two spectators came within bonding distance (56 starts); a spectator rose out of contact with the slab (1 start). Another learned potential relaxed the lowest again. DFT relaxed 6 of the proposed structures.", "reaction": "SiH3N(CH3)2(g) → SiH3N(CH3)2*", "its_energy_eV": {"covered": {"rev-vdW-DF2": -0.67, "r²SCAN+rVV10": -0.6, "optB88-vdW": -0.8, "RPBE": 0.55, "range": "1.35 eV, 206% of their mean size (0.20 eV without RPBE)", "signs": "differ, but only by RPBE's"}, "clean": {"rev-vdW-DF2": -0.93, "r²SCAN+rVV10": -1.06, "optB88-vdW": -0.97, "RPBE": 0.16}}, "rise_from_the_clean_face_eV": {"rev-vdW-DF2": 0.26, "r²SCAN+rVV10": 0.46, "optB88-vdW": 0.17, "RPBE": 0.38, "range": "0.29 eV, 91% of their mean size (0.29 eV without RPBE)", "signs": "agree"}, "in_rev-vdW-DF2": {"bonded": "H to 1 Si", "bonded_on_the_clean_face": "N to 1 Si", "bonds_to_the_slab_Å": {"H13–Si(s)": [1.8]}, "own_bonds_Å": {"C1–N5": 1.46, "N5–C6": 1.46, "N5–Si10": 1.71, "Si10–H11": 1.48, "Si10–H12": 1.48, "Si10–H13": 1.63}, "bader_charge_e": 0.18, "bader_charges_e": {"C1": 0.34, "N5": -1.45, "C6": 0.34, "Si10": 2.68}, "work_function_eV": {"the_layer_alone": 5.31, "with_it": 4.93}, "wavenumbers_cm-1": "58 74 82 100 123 136 219 226 292 303 367 372 667 685 718 819 846 883 983 1049 1073 1121 1164 1270 1388 1398 1421 1432 1436 1441 1462 2205 2242 2889 2899 2949 2959 3031 3035", "to_the_nearest_spectators_Å": ["H3–O(l) 2.50", "H8–O(l) 2.66", "Si10–O(l) 2.84"], "structure_Å": "C1 0.00 0.00 3.38; H2 0.23 -0.49 2.42; H3 -1.09 0.14 3.45; H4 0.31 -0.69 4.18; N5 0.70 1.27 3.53; C6 2.15 1.16 3.65; H7 2.41 0.47 4.46; H8 2.61 0.77 2.72; H9 2.59 2.15 3.86; Si10 -0.05 2.76 3.13; H11 -1.52 2.59 3.26; H12 0.58 3.89 3.85; H13 0.21 3.07 1.55; Si(s) 0.32 3.19 -0.24; O(l) -3.09 0.64 2.04; O(l) 2.55 -1.78 1.98; O(l) -1.27 5.06 2.02"}, "doubts": ["Some of these results are doubtful; see the notes after them."], "notes_on_the_results": {"doubts": ["SiH3N(CH3)2*, with the layer, moves an atom of the slab by about 0.76 Å, so it doesn't simply lie on the face as that was cut.", "In rev-vdW-DF2 2 of 6 starts of SiH3N(CH3)2* didn't stay as they were. The lowest of those bonded to a spectator, or changed or pushed off one, 0.73 eV below the given state, which may be short-lived.", "The layer itself may not last. In rev-vdW-DF2 a structure of it in which two copies came within bonding distance lay 0.56 eV lower, and was set aside."]}, "run_times": ["a search for a fragment's layers with the learned potential PET-MAD (144 atoms): 4,482 s on 16 vCPUs (AMD EPYC).", "anneals by molecular dynamics, and relaxations with a learned potential, and not DFT (126 atoms): 130 s on one shared H100.", "relaxations with a learned potential, and not DFT, 2 runs (126 to 139 atoms): 2 s each on one shared H100.", "rev-vdW-DF2 relaxation of a slab in our DFT code, 11 runs (126 to 139 atoms): 202 to 456 s each on 16 vCPUs (AMD EPYC, Intel Xeon).", "rev-vdW-DF2 single point on a slab in our DFT code, with a search for lower electronic states, 4 runs (126 to 139 atoms): 54 to 940 s each on 16 vCPUs (AMD EPYC, Intel Xeon).", "a search for a fragment's poses with the learned potential PET-MAD (121 atoms): 1,033 s on 16 vCPUs (AMD EPYC).", "a search for a fragment's poses among spectators with the learned potential PET-MAD (139 atoms): 1,222 s on 16 vCPUs (AMD EPYC).", "r²SCAN+rVV10 single point on a slab in our DFT code, with a search for lower electronic states, 2 runs (126 to 139 atoms): 183 to 747 s each on 16 vCPUs (AMD EPYC, Intel Xeon).", "optB88-vdW single point on a slab in our DFT code, with a search for lower electronic states, 2 runs (126 to 139 atoms): 197 to 225 s each on 16 vCPUs (Intel Xeon).", "RPBE single point on a slab in our DFT code, with a search for lower electronic states, 2 runs (126 to 139 atoms): 95 to 138 s each on 16 vCPUs (AMD EPYC, Intel Xeon).", "rev-vdW-DF2 force constants of an adsorbate by finite differences in our DFT code, 3 runs (139 atoms): 403 to 1,427 s each on 16 vCPUs (AMD EPYC, Intel Xeon)."]}